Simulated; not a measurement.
{"formula": "Ti3Nb", "space_group": "Pmmn", "property": "electric field gradients and quadrupole couplings", "method": {"name": "r²SCAN", "program": "dft", "known_error": "In our tests on 74 crystals, 83 quadrupole couplings of various elements lay typically 10% from the measured ones, and within 25% four times in five, though small ones can be far off."}, "notes": ["The gradients are for atoms at rest. Vzz is the tensor's principal value of largest size. A coupling is the size of eQVzz/h, for the isotope's tabulated quadrupole moment Q (Stone, IAEA, INDC(NDS)-0833, 2021). A site's number counts its element's sites in the structure's order."], "caution": "Some of these results are doubtful; see the notes after them.", "structure": {"origin_choice": 2, "cell": {"a": 4.716, "b": 5.626, "c": 5.257}, "sites": [["Ti", "2a", 0.25, 0.25, 0.1435], ["Ti", "4e", 0.25, 0.0013, 0.6385], ["Nb", "2b", 0.25, 0.75, 0.1254]], "relaxed_in": "r²SCAN", "starting_structure": "a calculated one from the Open Quantum Materials Database"}, "values": {"sites": {"Ti1": {"Vzz_1e21_V_per_m2": 1.03, "asymmetry": 0.15, "isotope": "49Ti", "quadrupole_coupling_size_MHz": 6.17, "highest_NQR_line_MHz": 1.32}, "Ti2": {"Vzz_1e21_V_per_m2": -1.5, "asymmetry": 0.05, "isotope": "49Ti", "quadrupole_coupling_size_MHz": 8.99, "highest_NQR_line_MHz": 1.93}, "Nb": {"Vzz_1e21_V_per_m2": -3.71, "asymmetry": 0.67, "Vzz_axis": "along c", "isotope": "93Nb", "quadrupole_coupling_size_MHz": 28.7, "highest_NQR_line_MHz": 4.61}}}, "ground_state": {"method": "r²SCAN", "program": "dft", "energy_above_hull_meV_per_atom": 70, "magnetic_order": "none"}, "notes_on_the_results": {"notes": ["By Löwdin's projections, Nb's d orbitals hold 4.65 electrons, and dxy + dx²−y² − (dxz + dyz)/2 − dz² is −0.02, with z along the axis of Vzz. These counts move charge from anions to cations, so they compare only between sites with like neighbours, and to about 0.03 electron. A positive imbalance makes Vzz more positive, but uneven p orbitals, which aren't counted, often outweigh it.", "At Ti1 and Ti2, a coarser mesh of k-points may change the gradient by up to a quarter, or by 0.04 × 10²¹ V/m² where it is small."]}, "run_times": {"this_property": ["r²SCAN single point with electric field gradients, 2 runs (8 atoms): 12 s (1,386 k-points) and 19 s (2,860 k-points) on 16 vCPUs (AMD EPYC).", "r²SCAN single point (8 atoms, 672 k-points): 30 s on 4 vCPUs (AMD EPYC).", "Together these used 10 vCPU-minutes."]}}